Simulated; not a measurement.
{"formula": "Ba2Ru2Ge2C", "space_group": "C2/m", "property": "Bader charges", "method": {"name": "r²SCAN, with Bader's analysis of the density", "program": "our DFT code", "known_error": "In our tests on over 100 crystals, our DFT code's and VASP's mean charges of an element differed by 0.01 e in the median, and by about 0.3 e at most, in perchlorates, where our DFT code's match a calculation with all the electrons."}, "notes": ["A Bader charge is not an oxidation state: in a salt it's usually smaller, and in an alloy it also counts how the atoms share the space.", "Our own script averages the atoms' charges, and gives any maximum of the density on a bond between two like atoms of a non-metal or metalloid to those atoms.", "Electrons between the atoms, as in an electride, count as an atom's unless the density has a maximum there."], "structure": {"cell": {"a": 11.685, "b": 4.265, "c": 7.864, "beta": 124.65}, "sites": [["Ba", "4i", 0.4413, 0, 0.6838], ["Ru", "4i", 0.1797, 0, 0.0647], ["Ge", "4i", 0.2045, 0, 0.7737], ["C", "2a", 0, 0, 0]], "relaxed_in": "r²SCAN", "starting_structure": "a calculated one from the Alexandria database"}, "values": {"mean_charges_e": {"Ba": 1.28, "Ru": -0.3, "Ge": -0.52, "C": -0.91}, "mean_basin_volumes_Å3": {"Ba": 27.2, "Ru": 20.9, "Ge": 25.4, "C": 14.0}}, "ground_state": {"method": "r²SCAN", "program": "our DFT code", "energy_above_hull_meV_per_atom": 0, "magnetic_order": "none"}, "run_times": {"this_property": ["Our DFT code, r²SCAN single point with Bader charges (7 atoms, 648 k-points): 13 s on 16 vCPUs (AMD EPYC)."]}}